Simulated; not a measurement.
{"film": "amorphous In–Zn oxide (In:Zn = 1:2)", "defect": "one H in an oxygen vacancy", "method": "Plane-wave PAW DFT in VASP 6.6.1, with the potentials In_d, Ga_d_GW, Zn, O and H, at 450 eV, in a periodic amorphous cell of about 72 metal atoms, made self-consistent at the one k-point (¼, ¼, ¼). Each run begins with a rough one in PBEsol, which in a charged cell gives a BRMIX warning, as it starts from neutral atoms. Every run is a single point at a structure that r²SCAN relaxed in our DFT code, in a cell that a learned potential had quenched. A defect's structure is a minimum from a search about one site. It needn't be the lowest there, nor its charge the stable one. The cell has one defect for about 100 O, and a uniform background cancels any charge. Its O are matched to the perfect film's by the least movement, which also names any vacant site, and a distance from the defect is from the nearest of that site and its H. r²SCAN and LAK are meta-GGAs, and HSE06 is a screened hybrid. A shift is a core electron's binding energy, as XPS sees it, less its element's mean in the perfect cell. An initial-state shift has no hole, and is that of the depth of r²SCAN's 1s level, for the metals too. A shift with the hole comes from the cost in total energy of taking an electron from one atom's O 1s, In 3d, Ga 2p or Zn 2p shell and out of the cell, while the valence electrons relax, without spin, and the atoms and the other core electrons are held. That cost less the 1s level's depth is set against its mean over eight O, or two atoms of that metal, drawn at random from the perfect cell, and the difference is added to the initial-state shift. A defect's cell is aligned with the perfect one on the levels of the half of the atoms that lie furthest from the defect. The atoms described are any hydroxyl's O, the nearest metal to any H on metal and, where electrons are trapped, the nearby metal or pair of metals whose spheres gain most s electrons in r²SCAN. Beside an H, those must also match the metals that hold the electrons in our DFT code. If that leaves no O or no metal, the most changed one is added, which is that within 4 Å whose 1s level the defect moves most, up or down. In, Ga and Zn count as bonded to O within 2.65, 2.35 and 2.5 Å, and to H within 2.45, 2.2 and 2.25, and H to O within 1.3.", "film's_making": "The film is modelled by 7 cubic, periodic and stoichiometric cells of 156 atoms, with no surface and no hydrogen of their own. A learned potential cooled each from a melt, at 10 K/ps from 1,900 to 700 K, at no pressure. 1 more of this film's cells was dropped for beginning to crystallise. r²SCAN relaxed the cells to zero pressure, though a cube keeps a shear stress of about 1 GPa, and aged them: it put a vacancy (neutral, and +2) or a proton at each O, or a hydride beside each metal atom, relaxed, undid that and relaxed again, and kept any form that was over 0.04 eV lower with no O–O or metal–metal bond. A wider search can still find lower ones. A sputtered or ALD film isn't made so, and its structure may differ.", "known_errors": "An initial-state shift can have the wrong sign beside a defect: in our first 450 or so defects, r²SCAN's hole added 0.4 to 1.0 eV at a hydroxyl, and took 0.3 to 1.0 eV from a metal with trapped electrons, 0.2 ± 0.1 from a hydride's metal and 0.1 ± 0.2 from an O beside a vacancy. Beside a charged defect that was alone, with no free carriers, the shifts would be roughly 0.2 eV higher for each positive charge and lower for each negative one, which can be 100% of them, and that isn't added. The few drawn atoms leave the zero of the shifts with a hole unsure by about 0.04 eV, or 8% of a shift of 0.5 eV. In five defects' cells, a cutoff of 600 eV or four k-points moved r²SCAN's shifts by at most 0.01 eV, or 2% of their mean size. Between gases, such shifts were within about 5% of those of PySCF with all electrons, though each metal had only two or three gases. No larger cell was tried, and no second code has repeated a film.", "lab_check": "Against hydroxyls' measured O 1s shifts in eight crystalline hydroxides and oxyhydroxides, r²SCAN's were 14% (0.16 eV) off on average, mostly too small, which passes our bar of 25%. LAK's and HSE06's were 12% off. In amorphous InGaZnO₄, ZnGa₂O₄ and ZnAl₂O₄, seven separations of O 1s from a metal's line, less the same in that metal's own oxide, were 92% (0.23 eV) off in r²SCAN, which misses that bar, though the sources themselves scatter by 0.1 to 0.3 eV. The shifts of metal–metal bonds in GaSe and InSe had the right sign and were 33% too small, but are too few for a test. No shift at a vacancy or a hydride was checked.", "series": "XPS shifts: single H atoms in oxygen vacancies in amorphous In–Zn oxide (In:Zn = 1:2)", "cell": {"name": "cell 4, site 141", "atoms_with_no_defect": "In24 Zn48 O84", "side_Å": 12.48, "film's_density_g/cm³": 6.17}, "charge": "−1", "hydrogen_is": "H on metal", "metals_about_the_vacant_site_in_the_perfect_film": "InZn3", "atoms_within_4_Å_of_the_defect_or_described_below,_by_their_numbers_in_this_cell,_xyz_in_Å": "the vacant site: 0.49 0.55 2.76; H 155: 0.00 0.00 0.00; Zn 45: -0.03 0.59 4.13; Zn 54: 1.86 1.43 2.65; Zn 59: 1.72 0.32 -0.37; In 4: -0.09 -1.47 1.14; Zn 25: -0.59 2.07 2.31; In 12: -2.11 0.90 -0.37; O 89: -1.99 -0.39 1.34; O 149: 0.88 1.24 -1.92; O 94: 1.97 -1.50 0.41; O 76: 0.05 -2.00 3.14; O 112: 3.02 -0.18 2.87; Zn 47: 0.29 -0.43 -2.82; O 84: -1.27 2.50 0.63; O 146: -2.14 -0.58 -1.84; In 18: 2.06 -1.43 4.19; O 143: 2.22 1.86 0.79; O 99: 0.27 -2.18 -1.96; O 74: -2.14 1.65 3.57; O 123: 0.70 -0.62 5.56; O 104: -0.16 1.94 5.59; O 103: 2.32 3.10 3.76; O 126: -1.45 -2.95 0.39; Zn 24: -1.72 -2.41 -1.49; Zn 33: 0.53 3.50 4.56; Zn 62: -1.74 -2.01 3.98; O 92: -0.75 3.98 3.08; Zn 71: 1.81 -3.12 -0.73; Zn 43: 1.53 3.33 -0.36; O 79: 3.56 0.36 -1.30; O 150: -2.28 2.09 -2.26; Zn 60: -3.08 -2.16 1.14; O 90: -2.14 -0.73 5.42; Zn 49: -2.08 1.51 5.67", "about_this_form": ["Its H is bonded as at charge +1, and metals nearby trap the two further electrons. Except in Ga-rich films with no In, such forms nearly always lie over their site's form at +1 in HSE06, even with the Fermi level at the conduction edge."], "atoms": [{"line": "O 1s of atom 94", "is": "the most changed O within 4 Å", "neighbours_(and_how_many_O_each_metal_has)": "Zn at 1.96 Å (4 O), Zn at 1.99 Å (4 O), Zn at 1.99 Å (5 O), In at 2.19 Å (4 O)", "from_the_defect_Å": 2.51, "in_the_perfect_film": "Zn at 1.94 Å (4 O), Zn at 2.05 Å (4 O), Zn at 2.07 Å (5 O), In at 2.10 Å (5 O)", "moved_from_there_Å": 0.31, "initial-state_shift_in_r²SCAN_eV": 0.01, "of_which_the_change_from_the_perfect_film_eV": -0.44, "shift_with_the_hole_eV": {"r²SCAN": -0.03, "LAK": -0.06, "HSE06": -0.07}}, {"line": "Zn 2p of atom 59", "is": "the nearest metal to an H on metal", "neighbours": "O at 1.99, 1.99, 1.99 and 2.07 Å; H at 1.78 Å; nearest metal Zn at 2.93 Å", "from_the_defect_Å": 1.78, "in_the_perfect_film": "O at 1.94, 1.94, 1.98 and 2.02 Å; nearest metal Zn at 2.97 Å", "moved_from_there_Å": 0.14, "initial-state_shift_in_r²SCAN_eV": 0.03, "of_which_the_change_from_the_perfect_film_eV": -0.04, "shift_with_the_hole_eV": {"r²SCAN": -0.13, "LAK": -0.17, "HSE06": -0.16}}, {"line": "Zn 2p of atom 45", "is": "a metal with a share of the trapped electrons", "neighbours": "O at 1.99, 2.00 and 2.44 Å; nearest metal Zn at 2.41 Å", "from_the_defect_Å": 1.46, "in_the_perfect_film": "O at 1.93, 2.03, 2.07, 2.12 and 2.31 Å; nearest metal Zn at 2.54 Å", "moved_from_there_Å": 0.66, "s_electrons_gained_in_r²SCAN": 0.11, "initial-state_shift_in_r²SCAN_eV": 1.37, "of_which_the_change_from_the_perfect_film_eV": 1.17, "shift_with_the_hole_eV": {"r²SCAN": 0.78, "LAK": 0.78, "HSE06": 0.77}}, {"line": "Zn 2p of atom 25", "is": "a metal with a share of the trapped electrons", "neighbours": "O at 1.87, 2.04 and 2.07 Å; nearest metal Zn at 2.41 Å", "from_the_defect_Å": 1.91, "in_the_perfect_film": "O at 1.89, 1.93, 2.07, 2.12 and 2.40 Å; nearest metal Zn at 2.82 Å", "moved_from_there_Å": 0.27, "s_electrons_gained_in_r²SCAN": 0.07, "initial-state_shift_in_r²SCAN_eV": 0.78, "of_which_the_change_from_the_perfect_film_eV": 0.94, "shift_with_the_hole_eV": {"r²SCAN": 0.18, "LAK": 0.13, "HSE06": 0.15}}], "other_atoms_within_4_Å": {"columns": "the atom (and its neighbours), its distance from the defect in Å, its initial-state shift in r²SCAN, and the change in that from the perfect film, in eV", "rows": ["Zn 54 (3 O, was 4 O) 1.63 0.79 0.97", "In 4 (4 O and 1 H, was 5 O) 1.86 0.36 0.20", "In 12 (5 O and 1 H, was 6 O) 2.33 -0.08 0.27", "O 89 (In3Zn) 2.43 -0.44 -0.02", "O 149 (In2Zn2) 2.45 -0.34 -0.35", "O 76 (In2Zn2) 2.61 0.43 0.15", "O 112 (InZn3) 2.64 0.17 0.07", "Zn 47 (4 O, was 5 O) 2.87 0.07 0.10", "O 84 (InZn2) 2.87 -0.19 0.17", "O 146 (In2Zn, was In2Zn2) 2.88 -0.30 0.15", "In 18 (5 O) 2.90 0.26 -0.01", "O 143 (InZn3) 2.93 0.08 -0.02", "O 99 (InZn3) 2.94 0.35 0.10", "O 74 (In2Zn3) 2.96 0.04 0.15", "O 123 (In2Zn2) 3.04 0.15 0.21", "O 104 (InZn3) 3.21 -0.12 -0.07", "O 103 (InZn3) 3.30 0.33 -0.09", "O 126 (InZn3) 3.31 0.37 0.17", "Zn 24 (4 O) 3.31 -0.02 0.17", "Zn 33 (4 O) 3.45 -0.01 0.15", "Zn 62 (4 O) 3.60 0.05 0.01", "O 92 (In2Zn2) 3.66 0.26 0.08", "Zn 71 (5 O) 3.68 -0.16 0.15", "Zn 43 (4 O) 3.68 -0.06 -0.15", "O 79 (In2Zn2) 3.81 -0.11 -0.24", "O 150 (In4) 3.83 0.04 -0.06", "Zn 60 (4 O) 3.93 0.07 0.04", "O 90 (InZn3) 3.95 -0.11 -0.29", "Zn 49 (5 O, was 4 O) 3.99 -0.06 -0.26"]}, "initial-state_shifts_in_r²SCAN_of_the_cell's_83_O": {"mean_change_from_the_perfect_film_of_the_18_within_4_Å_eV": -0.02, "greatest_eV": {"here": 0.43, "at_the_same_sites_in_the_perfect_film": 0.56}, "number_over_+0.8_eV": {"here": 0, "at_the_same_sites_in_the_perfect_film": 0}}, "rough_addition_to_the_shifts_beside_the_defect_if_it_were_alone,_with_no_background_or_free_carriers,_as_a_point_charge_in_the_film's_calculated_static_permittivity_eV": -0.19, "mean_seconds_for_one_hole_on_16_vCPUs,_with_the_last_two_starting_from_r²SCAN's_orbitals": {"the start in PBEsol": 200, "r²SCAN": 338, "LAK": 480, "HSE06": 1973}, "run_times": ["r²SCAN ground state, with core levels and field gradients, in VASP, 2 runs (156 atoms): 495 to 675 s each on 16 vCPUs (AMD EPYC).", "single points with a core hole in r²SCAN, then LAK, then HSE06, in VASP, 4 runs (156 atoms): 2,408 to 3,945 s each on 16 vCPUs (AMD EPYC, Intel Xeon).", "LAK ground state, with core levels and field gradients, in VASP (156 atoms): 674 s on 16 vCPUs (Intel Xeon).", "HSE06 ground state, with core levels and field gradients, in VASP (156 atoms): 1,477 s on 16 vCPUs (Intel Xeon)."]}